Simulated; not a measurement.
{"formula": "BaSO4", "space_group": "Pnma", "property": "band gap under pressure", "method": {"name": "r²SCAN, from cells of slightly less and more volume with the shape and atoms relaxed, at 0 K", "program": "dft", "known_error": "In our tests of r²SCAN on nine mostly stiff crystals without moments, the gap's dE/d ln V was on average 1.0 eV from the measured one and its dE/dP 7 meV per GPa, though a soft crystal's error per GPa can be many times that."}, "notes": ["The remaining notes are on the crystal's structure and ground state.", "The gap in r²SCAN is typically 20 to 30% too narrow, by our tests."], "caution": "The crystal's structure or ground state is in some doubt; see the notes after the results.", "structure": {"cell": {"a": 8.905, "b": 5.454, "c": 7.177}, "sites": [["Ba", "4c", 0.1845, 0.25, 0.1577], ["S", "4c", 0.0635, 0.25, 0.6906], ["O", "4c", 0.1851, 0.25, 0.5502], ["O", "4c", 0.4135, 0.25, 0.8942], ["O", "8d", 0.0807, 0.0291, 0.8115]], "relaxed_in": "r²SCAN", "starting_structure": "a calculated one from the Materials Project"}, "values": {"gap_slope_with_pressure_meV_per_GPa": 103, "gap_slope_with_log_volume_eV": -5.98, "least_direct_gap_slope_with_log_volume_eV": -5.67, "hydrostatic_bulk_modulus_GPa": 58.4}, "measured": ["The measured bulk modulus is 58.6 GPa, at room temperature, by x-ray diffraction under pressure, on a powder (Santamaría-Pérez et al., Physical Review B, 2011).", "A bulk modulus that is fitted to volumes under pressure depends on how fast the fit lets it rise with pressure, and can be off by several per cent. At room temperature it also tends to lie below its value at 0 K.", "Measured: bulk modulus 55 GPa (295 K, Voigt-Reuss-Hill average of measured elastic constants)."], "ground_state": {"method": "r²SCAN", "program": "dft", "energy_above_hull_meV_per_atom": 0, "band_gap_eV": 7.01, "magnetic_order": "none"}, "notes_on_the_results": {"notes": ["With 2% less and more volume (steps of 0.02 in ln V), and the shape and atoms relaxed, the pressure changes by +1.23 and −1.11 GPa, which is a bulk modulus of 58.4 GPa. Each 1% of volume changes a by 0.25%, b by 0.42% and c by 0.33%.", "The r²SCAN gap changes by +119 meV when squeezed and by −120 meV when stretched, so dE/d ln V is −5.98 eV and dE/dP is 102.5 meV per GPa.", "The least direct gap changes by +113 meV when squeezed and by −114 meV when stretched, so its dE/d ln V is −5.67 eV and its dE/dP is 97.2 meV per GPa.", "The remaining notes are on the crystal's structure and ground state.", "The crystal's relaxation began in space group P2_12_12_1 with 24 atoms in the primitive cell, and ended within 0.03 Å of the higher symmetry of space group Pnma.", "Learned potentials relaxed some other structures of this formula and put them higher, and DFT didn't calculate them, so one may still be lower."]}, "run_times": {"this_property": ["r²SCAN relaxation in a fixed cell, 6 runs (24 atoms, 120 k-points): from 17 s (2 steps) to 51 s (6 steps) on 16 vCPUs (AMD EPYC), summing to 3.4 min.", "r²SCAN single point with band energies, 3 runs (24 atoms, 36 k-points): from 12 s (bands at 30 k-points) to 19 s (bands at 47 k-points) on 16 vCPUs (AMD EPYC), summing to 45 s.", "Together these used 66 vCPU-minutes."]}}